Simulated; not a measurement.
{"step": "Co(NO)* → Co* + NO*", "face": "CoSi₂(111)", "about": "Part of a network of reactions for the thermal atomic layer deposition of CoSi2 on itself. The slab was cut from the crystal at rev-vdW-DF2's lattice (a = 5.349 Å), and is 10.7 Å thick, with its lowest 50% of atoms held and Si outermost. In rev-vdW-DF2 it had the lowest surface energy of 18 endings of 9 low-index faces that aren't polar, each in its smallest cell, at chemical potentials midway between those of the film's equilibria with its two neighbouring solids. In rev-vdW-DF2's tests of this slab with Cl, CO and an adatom, a finer k-mesh than the energies' moved an energy of adsorption by up to 0.02 eV (1.6%), a wider cell (where the site was the same) by 0.01 eV (1.2%), and more held layers by 0.09 eV (7.5%), where the percentages are of those energies' mean size.", "method": "Plane-wave PAW DFT in our DFT code. rev-vdW-DF2 made the structures and vibrations, from starts that learned potentials proposed, and r²SCAN+rVV10, optB88-vdW and RPBE are single points on those structures. optB88-vdW is close kin to rev-vdW-DF2, so their agreement shows little, and RPBE has no dispersion, so it binds large fragments too weakly. A star marks what is adsorbed. Each fragment is alone in its cell on a clean face, where a film that grows is crowded and rough. Energies are electronic, with no zero-point energy unless they say so. The slab is Co36Si72, with its lowest 54 atoms held, in a cell of 1.12 nm² by 27.5 Å, with a dipole correction. Its k-mesh is 2×2 shifted for structures and 3×3 shifted for energies, which are extrapolated from a Gaussian smearing of 0.2 eV. Each energy had a search for lower electronic states. rev-vdW-DF2's also tested for a magnet, and the other methods have spin only where it found one. Wavenumbers are with the slab held still, so by the reduced mass the stretch of a bond to one of its atoms is too low, by up to about half where that atom is much the lighter. Reactants and products are each at their lowest found, and apart, from runs that aren't among those timed here. Atoms count as bonded within 1.22 times the sum of their covalent radii plus 0.1 Å, and hollows of different stacking aren't told apart.", "search": "The learned potential PET-MAD began 18 scans and 40 guesses with the bonds half made, and refined the lowest, which it also tried at 24 other places. Another learned potential climbed from 32 copies of the lowest tops. DFT tried 2 of the lowest paths, and a lower one may exist. Moves between sites and conformers are taken to be faster than the step. One calculator jumped between all these structures, which is the likely cause of any warning on its trajectory's energy.", "known_errors": ["Against 15 barriers of small molecules on Ru, Rh, Ir and NiAl, derived from measurements (three are those of functionals that match molecular beams, one of them RPBE), the mean absolute error was 0.41 eV (46% of the mean size) in rev-vdW-DF2, 0.50 (55%) in r²SCAN+rVV10, 0.35 (39%) in optB88-vdW and 0.16 (18%) in RPBE. On average rev-vdW-DF2 put the 7 from the gas 0.56 eV (77%) too low, the 5 splittings on the surface 0.29 eV (31%) too low and the 3 recombinations 0.28 eV (22%) too high. In rev-vdW-DF2, 29 differences between them of over 0.2 eV (0.87 on average) were 58% off, and 86% had the right sign. So rev-vdW-DF2 missed our pass mark (0.2 eV and 25%, with differences under 50% off and 85% right in sign). RPBE met it. Trends between faces are barely tested. No measured case had a halogen, a precursor or a large ligand, or was on Mo or a silicide.", "In all 26 whole reactions that were checked against tabulated enthalpies (of metal halides, carbonyls and RuO₄), all four methods put the way from the gaseous precursor to the film too far uphill, by a mean 1.6 to 1.9 eV a molecule (47% to 57% of the mean size). Their spread doesn't show this error, and how it's shared among the steps is unknown.", "A random 162 steps were searched again on PET-MAD alone, about three times as hard and from another seed. In rev-vdW-DF2 its top was over 0.1 eV lower (about 14% of a typical barrier) in 24, and that much higher in 11. Only 10 of the lower ones were converged saddles that lead to the products, and those were at most 0.5 eV lower.", "As a test of the program alone, VASP made r²SCAN+rVV10 single points on the same structures for 1099 steps of smaller fragments without spin. Its barriers differed from our DFT code's by a mean 0.004 eV (0.6% of their mean size), and by at most 0.03."], "outcome": "The top is a saddle that was converged on DFT's forces, with a negative curvature along its mode. DFT relaxations from its two sides gave the structures before and after it. Those could stop at 0.05 eV/Å, so either may be a shelf and no true minimum.", "top_above_the_reactants_eV": {"rev-vdW-DF2": 1.52, "r²SCAN+rVV10": 1.35, "optB88-vdW": 1.49, "RPBE": 1.83, "range": "0.48 eV, 31% of their mean size (0.17 eV without RPBE)"}, "reaction_energy_eV": {"rev-vdW-DF2": 1.08, "r²SCAN+rVV10": 0.88, "optB88-vdW": 1.01, "RPBE": 1.38, "range": "0.50 eV, 46% of their mean size (0.20 eV without RPBE)", "signs": "agree"}, "rates": {"about": "By transition-state theory, at kT/h over the highest in free energy of the top and the two sides, with no tunnelling, diffusion or count of equivalent paths. Where two fragments meet, a constant is per site, and is to be multiplied by both coverages. The adsorbate's atoms vibrate harmonically on a rigid slab, with imaginary modes and those under 50 cm⁻¹ raised to that, which understates the entropy of what is loosely bound.", "°C": [200, 300, 400], "forward": {"rev-vdW-DF2_zero_point_change_to_the_top_eV": -0.05, "rev-vdW-DF2_prefactor_over_the_top_at_300_°C_per_s": "7.2e+11", "log10_rate_constant_per_s": {"rev-vdW-DF2": [-3.9, -1.1, 0.8], "r²SCAN+rVV10": [-2.1, 0.4, 2.1], "optB88-vdW": [-3.5, -0.8, 1.1], "RPBE": [-7.1, -3.8, -1.5], "range": [5.0, 4.2, 3.6], "range_without_RPBE": [1.8, 1.5, 1.3]}}, "backward": {"rev-vdW-DF2_zero_point_change_to_the_top_eV": -0.01, "rev-vdW-DF2_prefactor_over_the_top_at_300_°C_per_s": "1.1e+13", "log10_rate_constant_per_s": {"rev-vdW-DF2": [8.4, 9.2, 9.8], "r²SCAN+rVV10": [8.1, 9.0, 9.6], "optB88-vdW": [8.0, 8.9, 9.5], "RPBE": [8.4, 9.2, 9.8], "range": [0.4, 0.3, 0.3], "range_without_RPBE": [0.4, 0.3, 0.3]}}}, "in_rev-vdW-DF2": {"apart": {"Co(NO)*": "Co to 3 Co and 4 Si", "Co*": "Co to 3 Co and 4 Si", "NO*": "N to 1 Co and 1 Si; O to 1 Si"}, "along_the_path": {"before": {"eV_against_the_top_on_the_structures_mesh": -0.01, "parting_Co1–O3_Å": 2.09, "bonded": "Co to 3 Co and 4 Si; N to 1 Co and 1 Si"}, "top": {"eV_against_the_top_on_the_structures_mesh": 0.0, "parting_Co1–O3_Å": 2.27, "bonded": "Co to 3 Co and 4 Si; N to 1 Co and 1 Si"}, "after": {"eV_against_the_top_on_the_structures_mesh": -0.22, "parting_Co1–O3_Å": 3.37, "bonded": "Co to 3 Co and 4 Si; N to 1 Co and 1 Si"}}, "at_the_top": {"bonds_to_the_slab_Å": {"Co1–Si(s)": [2.27, 2.31, 2.31, 2.4], "Co1–Co(s)": [2.46, 2.62, 2.63], "N2–Co(s)": [1.8], "N2–Si(s)": [1.81]}, "own_bonds_Å": {"N2–O3": 1.27}, "bader_charge_e": -1.09, "bader_charges_e": {"Co1": -0.01, "N2": -0.6, "O3": -0.47}, "work_function_eV": {"clean": 5.15, "with_it": 5.14}, "d_band_centre_of_the_bonded_atoms_when_clean_eV": -1.26, "moment_of_the_cell_μB": 0.63, "largest_move_of_a_slab_atom_Å": 0.23, "wavenumbers_cm-1": "16i 132 184 185 225 296 401 534 1223", "structure_Å": "Co1 0.00 0.00 0.72; N2 -2.35 -1.35 1.02; O3 -1.63 -0.95 1.98; Si(s) 0.10 0.05 -1.54; Co(s) 2.01 -0.99 -0.65; Co(s) 0.15 2.23 -0.65; Co(s) -1.77 -1.03 -0.65; Si(s) 0.27 -2.21 0.08; Si(s) -1.77 1.34 0.08; Si(s) 2.02 1.17 0.18; Si(s) -3.75 -2.17 0.20"}}, "run_times": ["a search for a fragment's poses with the learned potential PET-MAD (111 atoms): 1,126 s on 16 vCPUs (AMD EPYC).", "a search for a step's saddles with the learned potential PET-MAD (111 atoms): 2,920 s on 16 vCPUs (AMD EPYC).", "rev-vdW-DF2 search for a saddle and its ends in our DFT code, with the learned potential PET-MAD choosing the steps (111 atoms): 1,613 s on 16 vCPUs (AMD EPYC).", "rev-vdW-DF2 relaxation of a slab in our DFT code (108 atoms): 32 s on 16 vCPUs (AMD EPYC).", "rev-vdW-DF2 single point on a slab in our DFT code, with a search for lower electronic states, 2 runs (108 atoms): 19 to 245 s each on 16 vCPUs (AMD EPYC).", "r²SCAN+rVV10 single point on a slab in our DFT code, with a search for lower electronic states (108 atoms): 115 s on 16 vCPUs (AMD EPYC).", "optB88-vdW single point on a slab in our DFT code, with a search for lower electronic states (108 atoms): 45 s on 16 vCPUs (AMD EPYC).", "RPBE single point on a slab in our DFT code, with a search for lower electronic states (108 atoms): 34 s on 16 vCPUs (AMD EPYC).", "searches for saddles and their ends with a learned potential, and not DFT (111 atoms): 44 s on one shared H100.", "rev-vdW-DF2 single point on a slab in our DFT code, with a search for lower electronic states (111 atoms): 195 s on 32 vCPUs (AMD EPYC).", "r²SCAN+rVV10 single point on a slab in our DFT code, with a search for lower electronic states (111 atoms): 223 s on 32 vCPUs (AMD EPYC).", "optB88-vdW single point on a slab in our DFT code, with a search for lower electronic states (111 atoms): 213 s on 32 vCPUs (AMD EPYC).", "RPBE single point on a slab in our DFT code, with a search for lower electronic states (111 atoms): 152 s on 32 vCPUs (AMD EPYC).", "rev-vdW-DF2 force constants of an adsorbate by finite differences in our DFT code (111 atoms): 828 s on 16 vCPUs (AMD EPYC)."]}